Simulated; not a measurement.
{"formula": "SrO2", "space_group": "Pnma", "property": "point defect", "of": {"defect": "Cl on O's site", "site": ["O", "4c", 0.3705, 0.25, 0.574]}, "method": {"name": "r²SCAN supercell at one k-point, searched from several starting structures in PBEsol, corrected for its size, and set against HSE06's band edges", "program": "VASP 6.6.1, with our DFT code for the band edges and the permittivity, and pydefect 0.10.1 for the correction", "known_error": "Twenty donors' levels were 0.15 eV from measured ones on average, but the seven deeper than 0.1 eV were 0.4 off and the worst 1.4; formation energies were 0.5 eV off for Schottky and Frenkel pairs, nearly all in halides, and a like calculation of neutral oxygen vacancies was 0.8 eV off."}, "notes": ["Charges from +1 to −1 were calculated, in a supercell of 48 atoms whose images lie 9.8 Å apart. There, at one mean-value k-point, away from Γ, VASP relaxed nine defect structures with PBEsol, and then, with r²SCAN, the best at each charge that the defect held. A relaxation stops, often at its first step in the second functional, once it is predicted to gain under 4 meV more in the first or 8 meV in the second, and that gain is counted. One that runs out of steps may have up to 50 meV left. The size correction (after Kumagai and Oba) uses a static permittivity of 7.8 to 10.2 by axis. Of two sites it is on the one that is lowest at a charge of +1, by 0.00 eV in PBEsol. Its other charges were started only there, and on another site its levels may differ.", "Only the nearest neighbours are listed, so longer bonds may be left out.", "The remaining notes are on the crystal's structure and ground state.", "The crystal's structure is within 0.1 Å of space group Immm.", "The gap in r²SCAN is typically 20 to 30% too narrow, by our tests."], "caution": "Some of these results are doubtful; see the notes after them.", "structure": {"cell": {"a": 8.462, "b": 4.896, "c": 4.402}, "sites": [["Sr", "4c", 0.125, 0.25, 0.2427], ["O", "4c", 0.3705, 0.25, 0.574], ["O", "4c", 0.3798, 0.25, 0.9135]], "relaxed_in": "r²SCAN", "starting_structure": "a calculated one from the Materials Project"}, "values": {"stable_charges": null, "transition_levels": null, "formation_energy_with_fermi_level_at_valence_band_top_eV": null, "formation_energy_with_fermi_level_in_mid_gap_eV": null}, "ground_state": {"method": "r²SCAN", "program": "our DFT code", "energy_above_hull_meV_per_atom": 23, "magnetic_order": "none"}, "notes_on_the_results": {"notes": ["The band edges are HSE06's, by our DFT code, 4.3 eV apart. Aligned by the mean electrostatic potential, HSE06's valence-band top lies 0.86 eV below r²SCAN's, and its conduction-band bottom 0.69 eV above r²SCAN's, whose gap is 2.70 eV with the supercell's settings. Unless it is said below, a deep level stays put while those edges move, so its depth changes by that edge's shift.", "The defect's levels aren't settled, since at a charge of 0 the whole cell rearranged. Started from the same rearrangement, the perfect supercell gains nothing that matters in PBEsol, so the rearrangement is the defect's own, and reaches too far for this cell.", "The study goes on without counting those runs of the defect, so none of the numbers below is settled. That leaves no calculated state at a charge of 0, though one there may be stable. It may lie far lower, so any formation energy below may be far too high, and any charge beyond those that were calculated is a guess. As the Fermi level rises through the gap, the defect's charge goes from +1 to −1. (+1/−1) isn't settled: at a charge of 0, a state that holds its hole may be missing. Whatever that state's energy, the charges +1 and −1 cross 1.36 eV above the valence-band top and 2.90 eV below the conduction-band bottom, so the acceptor level is at least that deep. The charge of +1 may not be stable at all, since the state at a charge of 0 may lie lower.", "At a charge of +1, it has 1 O at 1.69 Å, where O had 1 O at 1.50 Å, and one O atom has moved 0.8 Å towards the defect's site. At a charge of −1, it has 2 O at 2.55 to 2.71 Å and 4 Sr at 2.67 to 2.81 Å, where O had 1 O at 1.50 Å and 4 Sr at 2.54 to 2.57 Å, and lies 0.6 Å off the site.", "Formation energy, not settled: 1.86 eV with the Fermi level in mid-gap (1.28 eV at the valence-band top and −0.27 eV at the conduction-band bottom), with chemical potentials, counted from the elements at 0 K, of −1.54 eV for Cl and −0.27 eV for O, in equilibrium with solid SrO from the Materials Project and solid Sr₄OCl₆ from the Materials Project. By these energies the crystal can't form from O₂ at 1000 K and 1 bar (−1.10 eV for O), so the growth that needs the least of that gas is taken, whether or not it is the best. Where the energy is below zero, the defect would form until it had moved the Fermi level.", "At a charge of 0 and −1 at least one starting structure didn't settle, or rearranged the whole cell, and is left out. Not every starting structure settled in the search for a distortion that traps a hole at a charge of −1, so a lower state at a charge of 0 may have been missed.", "These further numbers aren't settled. A state at a charge of 0 isn't counted, since the whole cell rearranged. If it is counted, then by r²SCAN's own states, at +1, 0 and −1, (+1/0) lies 0.62 eV above the valence-band top, and (0/−1) lies 2.09 eV above the valence-band top. At a charge of 0 the search for a trapped hole found one that is bound by 2.29 eV, but without the hole that structure relaxes in PBEsol to 0.21 eV below the counted one at −1. The distortion that traps the hole costs 1.02 eV, so that its light would peak at 0.95 eV.", "The remaining notes are on the crystal's structure and ground state.", "The crystal's relaxation moved far from the starting structure.", "The crystal lies 23 meV per atom above another structure of this formula, one from OQMD in space group C2/c.", "Another structure of this formula, a measured one (COD 1010114) in space group I4/mmm, lies 13 meV per atom below the crystal."]}, "run_times": {"this_property": ["Our DFT code, r²SCAN single point, 2 runs (12 atoms): 8 s (48 k-points) and 10 s (216 k-points) on 4 vCPUs (AMD EPYC).", "Our DFT code, HSE06 single point with band energies (12 atoms, 75 k-points, bands at 3 k-points): 46 s on 16 vCPUs (AMD EPYC).", "Our DFT code, r²SCAN single point with band energies (12 atoms, 108 k-points, bands at 4 k-points): 9 s on 4 vCPUs (AMD EPYC).", "Our DFT code, r²SCAN DFPT Γ-point phonons, permittivity and Born charges with their ground state (12 atoms, 72 k-points, further k-points of its own for the field's response): 20 s on 16 vCPUs (AMD EPYC).", "pydefect, finite-size charge corrections, 24 runs: 2 to 3 s each on 4 vCPUs, summing to 59 s.", "Its runs, timed or not, include those on the perfect crystal, and any on an element, but not those behind its hull of competing phases."]}}